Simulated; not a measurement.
{"formula": "BaMgO2", "space_group": "P4/nmm", "property": "point defect", "of": {"defect": "N on O's site", "site": ["O", "2c", 0.25, 0.25, 0.6609]}, "method": {"name": "r²SCAN supercell at one k-point, searched from several starting structures in PBEsol, relaxed in VASP, given its energies by single points in our DFT code, corrected for its size, and set against HSE06's band edges", "program": "VASP 6.6.1 for the supercells' structures, with our DFT code for their energies, our DFT code for the band edges and the permittivity, and pydefect 0.10.1 for the correction", "known_error": "Twenty-four acceptors' levels were 0.26 eV from measured ones on average, and mostly too deep; formation energies were 0.5 eV off for Schottky and Frenkel pairs, nearly all in halides, and a like calculation of neutral oxygen vacancies was 0.8 eV off. All those tests but the oxygen vacancies' had VASP's energies for the supercells, and not our DFT code's. The cells weren't relaxed again in our DFT code, which would usually change the energies only slightly. A capture's relaxation and emission peak are more sensitive to that."}, "notes": ["Charges from +1 to −1 were calculated, in a supercell of 64 atoms whose images lie 11.1 Å apart. There, at one mean-value k-point, away from Γ, VASP relaxed eleven defect structures with PBEsol, and then, with r²SCAN, the best at each charge that the defect held. A relaxation stops, often at its first step in the second functional, once it is predicted to gain under 4 meV more in the first or 8 meV in the second, and that gain is counted. One that runs out of steps may have up to 50 meV left. The size correction (after Kumagai and Oba) uses a static permittivity of 19.3 to 19.4 by axis. Of two sites it is on the one that is lowest at a charge of −1, by 0.24 eV in PBEsol. Its other charges were started only there, and on another site its levels may differ.", "Each charge's spin was chosen at a k-point that splits degenerate levels, and in PBEsol unless another came close there, so a higher one may be the true one. Only the nearest neighbours are listed, so longer bonds may be left out. HSE06 often makes so wide a gap too narrow, by a few tenths of an eV or, in the widest, by over 2 eV, so levels may lie further from one edge or both than is given, and one just inside the true gap may be missed. The edges' error also passes into the formation energies of charged states, and of those with a shallow or localised carrier.", "The remaining notes are on the crystal's structure and ground state.", "The gap in r²SCAN is typically 20 to 30% too narrow, by our tests."], "caution": "Some of these results are doubtful; see the notes after them.", "values": {"host_band_gap_eV": 4.19, "stable_charges": [1, 0, -1], "transition_levels": [{"charges": "+1/0", "above_valence_band_eV": null, "below_conduction_band_eV": null}, {"charges": "0/-1", "above_valence_band_eV": 2.47, "below_conduction_band_eV": 1.72}], "formation_energy_with_fermi_level_at_valence_band_top_eV": {"+1": null, "0": 1.3, "-1": 3.77}, "formation_energy_with_fermi_level_in_mid_gap_eV": 1.3, "growth_for_these_energies": {"favours_the_defect": "most", "chemical_potentials_from_elements_at_0_K_eV": {"N": -1.03, "O": -5.1}, "in_equilibrium_with": ["the phases into which the crystal would decompose, in its place", "N₂ gas at 1000 K and 1 bar", "solid MgO from the Materials Project", "solid Mg₃N₂ from the Materials Project"]}, "unpaired_electrons": {"+1": null, "0": 1, "-1": 0}, "capture_of_a_carrier": {"charge_before": -1, "captures": "hole", "zero_phonon_line_eV": 2.47, "relaxation_energy_eV": 0.76, "mean_phonon_energy_meV": 42, "huang_rhys_factor": 18.0, "classical_barrier_to_nonradiative_capture_eV": 0.96, "emission_peak_if_radiative_eV": 1.71, "emission_width_at_300_K_eV": 0.52}}, "structure": {"origin_choice": 2, "cell": {"a": 3.935, "c": 7.799}, "sites": [["Ba", "2c", 0.25, 0.25, 0.3227], ["Mg", "2c", 0.25, 0.25, 0.921], ["O", "2a", 0.75, 0.25, 0], ["O", "2c", 0.25, 0.25, 0.6609]], "relaxed_in": "r²SCAN", "starting_structure": "a calculated one from the Alexandria database"}, "ground_state": {"method": "r²SCAN", "program": "our DFT code", "energy_above_hull_meV_per_atom": 35, "magnetic_order": "none"}, "notes_on_the_results": {"notes": ["Aligned by the mean electrostatic potential, HSE06's valence-band top lies 0.80 eV below r²SCAN's, and its conduction-band bottom 0.25 eV above r²SCAN's, whose gap is 3.14 eV with the supercell's settings. Unless it is said below, a deep level stays put while those edges move, so its depth changes by that edge's shift.", "The formation energies and levels are from single points in our DFT code with r²SCAN, at the same k-point, on the structures that VASP relaxed: the perfect cell's and the defect's at charges of +1, 0 and −1. The elements' energies are our DFT code's too, as the chemical potentials are. The structures, the spins, the orbitals that decide which states count and the relaxation that follows a capture are VASP's. So are r²SCAN's own gap and band edges above, and the energy by which the perfect crystal traps a carrier, which therefore compares only roughly with the energies here.", "At a charge of −1, it has 1 Mg at 2.09 Å and 5 Ba at 2.56 to 2.75 Å, where O had 1 Mg at 2.03 Å and 5 Ba at 2.64 to 2.79 Å. At a charge of 0, with one unpaired electron and 78% of the atoms' spin on one N, it has 1 Mg at 2.11 Å and 5 Ba at 2.73 to 2.84 Å, where O had 1 Mg at 2.03 Å and 5 Ba at 2.64 to 2.79 Å. At a charge of +1, with two unpaired electrons and 77% of the atoms' spin on one N, it has 1 Mg at 2.14 Å and 5 Ba at 2.86 to 2.89 Å, where O had 1 Mg at 2.03 Å and 5 Ba at 2.64 to 2.79 Å.", "These energies put the crystal 35 meV per atom above its competing phases of other formulas, so it is taken as level with them, which narrows the chemical potentials' range or fixes them.", "At a charge of −1 the defect can capture a hole from the valence-band top, which frees 2.47 eV. The atoms then move, by 2.4 amu^½ Å in mass-weighted distance, and give 0.76 eV to phonons, so the emission peaks at 1.71 eV. Of that relaxation, 0.41 eV is the correction for the cell's size, mostly for the ions' polarisation beyond it. The motion and its forces are only those within the cell. By the forces that set off that motion, the phonons' mean energy is 42 meV, and so the Huang–Rhys factor is 18. That makes the band 0.42 eV wide at half its height in the cold, and 0.52 eV at 300 K. The two states' parabolas cross 0.96 eV up, which is the classical barrier to capture without light. Any error in HSE06's gap passes into these energies. Stiff modes rule the phonons' mean energy, so the Huang–Rhys factor is a lower bound. The hole is taken from its band's edge, though by this method it first traps itself in this crystal, by 0.67 eV, which would lower the zero-phonon line by as much. In our tests in GaN, this method's emission peaks were 0.15 to 0.9 eV too low.", "N₂ and O₂ are taken as no richer than at 1000 K and 1 bar, and all else is at 0 K. With the Fermi level less than 0.42 eV below the conduction-band bottom its energy is below zero, so it would form until it had pushed the Fermi level back.", "With two or more holes, this defect may have a lower structure than the search found, since the atoms around it can then bond or move in more ways than were tried. So the values that this is likeliest to change aren't given, and the others are for the structures that were found."]}, "run_times": {"this_property": ["Our DFT code, r²SCAN single point (8 atoms, 64 k-points): 3 s on 4 vCPUs (AMD EPYC).", "Our DFT code, HSE06 single point with band energies (8 atoms, 75 k-points, bands at 3 k-points): 34 s on 16 vCPUs (Intel Xeon).", "Our DFT code, r²SCAN single point with band energies (8 atoms, 144 k-points, bands at 4 k-points): 4 s on 4 vCPUs (AMD EPYC).", "Our DFT code, r²SCAN DFPT Γ-point phonons, permittivity and Born charges with their ground state (8 atoms, 64 k-points, further k-points of its own for the field's response): 36 s on 4 vCPUs (AMD EPYC).", "pydefect, finite-size charge corrections, 12 runs: 1 to 2 s each on 4 vCPUs (Intel Xeon), summing to 23 s.", "Our DFT code, r²SCAN single point, 4 runs (64 atoms, 1 k-point): from 26 s (charged cell) to 81 s (spin-polarised) on 4 vCPUs (Intel Xeon), summing to 3.7 min.", "Its runs, timed or not, include those on the perfect crystal, and any on an element, but not those behind its hull of competing phases."]}}